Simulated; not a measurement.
{"formula": "Hf4GeAs3", "space_group": "P-3m1", "property": "electric field gradients and quadrupole couplings", "method": {"name": "r²SCAN", "program": "dft", "known_error": "In our tests on 74 crystals, 83 quadrupole couplings of various elements lay typically 10% from the measured ones, and within 25% four times in five, though small ones can be far off."}, "notes": ["The gradients are for atoms at rest. Vzz is the tensor's principal value of largest size. A coupling is the size of eQVzz/h, for the isotope's tabulated quadrupole moment Q (Stone, IAEA, INDC(NDS)-0833, 2021). A site's number counts its element's sites in the structure's order.", "Spin–orbit coupling is left out, which can move the gradients at and beside Hf. In our tests it moved some heavy elements' by next to nothing, and Bi's in Bi₂Se₃ by over half."], "caution": "Some of these results are doubtful; see the notes after them.", "values": {"sites": {"Hf1": {"Vzz_1e21_V_per_m2": -8.26, "asymmetry": 0.0, "isotope": "177Hf", "quadrupole_coupling_size_MHz": 673, "highest_NQR_line_MHz": 144}, "Hf2": {"Vzz_1e21_V_per_m2": -9.31, "asymmetry": 0.0, "isotope": "177Hf", "quadrupole_coupling_size_MHz": 759, "highest_NQR_line_MHz": 163}, "Ge": {"Vzz_1e21_V_per_m2": 2.48, "asymmetry": 0.0, "isotope": "73Ge", "quadrupole_coupling_size_MHz": 11.7, "highest_NQR_line_MHz": 1.96}, "As1": {"Vzz_1e21_V_per_m2": 2.42, "asymmetry": 0.0, "Vzz_axis": "along c", "isotope": "75As", "quadrupole_coupling_size_MHz": 18.2, "highest_NQR_line_MHz": 9.11}, "As2": {"Vzz_1e21_V_per_m2": -0.61, "asymmetry": 0.0, "Vzz_axis": "along c", "isotope": "75As", "quadrupole_coupling_size_MHz": 4.6, "highest_NQR_line_MHz": 2.3}}}, "structure": {"cell": {"a": 3.796, "c": 12.735}, "sites": [["Hf", "2d", "1/3", "2/3", 0.1186], ["Hf", "2d", "1/3", "2/3", 0.3824], ["Ge", "1a", 0, 0, 0], ["As", "1b", 0, 0, 0.5], ["As", "2d", "1/3", "2/3", 0.7495]], "relaxed_in": "r²SCAN", "starting_structure": "a guess, made by putting other elements into another crystal's structure, and relaxing or resizing it with learned potentials"}, "ground_state": {"method": "r²SCAN", "program": "dft", "energy_above_hull_meV_per_atom": 0, "magnetic_order": "none"}, "notes_on_the_results": {"notes": ["By Löwdin's projections, As1's p orbital along the axis of Vzz holds 1.28 electrons, and the two across it 1.30 each on average; As2's p orbital along the axis of Vzz holds 1.31 electrons, and the two across it 1.28 each on average. These counts move charge from anions to cations, so they compare only between sites with like neighbours, and to about 0.03 electron. In our tests an imbalance of under 0.2 electron followed the gradient poorly.", "At Hf1, Hf2 and Ge, a coarser mesh of k-points may change the gradient by up to a quarter, or by 0.04 × 10²¹ V/m² where it is small."]}, "run_times": {"this_property": ["r²SCAN single point with electric field gradients, 2 runs (8 atoms): 17 s (1,445 k-points) and 22 s (3,388 k-points) on 16 vCPUs (AMD EPYC).", "r²SCAN single point (8 atoms, 676 k-points): 33 s on 4 vCPUs (AMD EPYC).", "Together these used 13 vCPU-minutes."]}}